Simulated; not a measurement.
{"formula": "CaLaTe2", "space_group": "P4/mmm", "property": "electric field gradients and quadrupole couplings", "method": {"name": "r²SCAN+rVV10", "program": "dft", "known_error": "In our tests on 74 crystals, 83 quadrupole couplings of various elements lay typically 10% from the measured ones, and within 25% four times in five, though small ones can be far off."}, "notes": ["The gradients are for atoms at rest. Vzz is the tensor's principal value of largest size. A coupling is the size of eQVzz/h, for the isotope's tabulated quadrupole moment Q (Stone, IAEA, INDC(NDS)-0833, 2021). A site's number counts its element's sites in the structure's order.", "Spin–orbit coupling is left out, which can move the gradients at and beside Te. In our tests it moved some heavy elements' by next to nothing, and Bi's in Bi₂Se₃ by over half."], "caution": "Some of these results are doubtful; see the notes after them.", "structure": {"cell": {"a": 4.528, "c": 6.426}, "sites": [["Ca", "1a", 0, 0, 0], ["La", "1d", 0.5, 0.5, 0.5], ["Te", "1b", 0, 0, 0.5], ["Te", "1c", 0.5, 0.5, 0]], "relaxed_in": "r²SCAN+rVV10", "starting_structure": "a calculated one from the Alexandria database"}, "values": {"sites": {"Ca": {"Vzz_1e21_V_per_m2": 0.14, "asymmetry": 0.0, "isotope": "43Ca", "quadrupole_coupling_size_MHz": 0.134, "highest_NQR_line_MHz": 0.029}, "La": {"Vzz_1e21_V_per_m2": 1.31, "asymmetry": 0.0, "Vzz_axis": "along c (towards a neighbouring Te)", "isotope": "139La", "quadrupole_coupling_size_MHz": 6.51, "highest_NQR_line_MHz": 1.39}, "Te1": {"Vzz_1e21_V_per_m2": 5.67, "asymmetry": 0.0}, "Te2": {"Vzz_1e21_V_per_m2": -4.55, "asymmetry": 0.0}}}, "ground_state": {"method": "r²SCAN+rVV10", "program": "dft", "energy_above_hull_meV_per_atom": 36, "magnetic_order": "none"}, "notes_on_the_results": {"notes": ["At Ca, Te1 and Te2, a coarser mesh of k-points may change the gradient by up to a quarter, or by 0.04 × 10²¹ V/m² where it is small."]}, "run_times": {"this_property": ["r²SCAN+rVV10 single point with electric field gradients, 2 runs (4 atoms): 9 s (2,916 k-points) and 17 s (7,776 k-points) on 16 vCPUs (AMD EPYC)."]}}